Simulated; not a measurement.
{"formula": "ZnSc4N2S", "space_group": "P-6m2", "property": "electric field gradients and quadrupole couplings", "method": {"name": "r²SCAN", "program": "dft", "known_error": "In our tests on 74 crystals, 83 quadrupole couplings of various elements lay typically 10% from the measured ones, and within 25% four times in five, though small ones can be far off."}, "notes": ["The gradients are for atoms at rest. Vzz is the tensor's principal value of largest size. A coupling is the size of eQVzz/h, for the isotope's tabulated quadrupole moment Q (Stone, IAEA, INDC(NDS)-0833, 2021). A site's number counts its element's sites in the structure's order."], "caution": "Some of these results are doubtful; see the notes after them.", "structure": {"cell": {"a": 3.3, "c": 12.816}, "sites": [["Zn", "1a", 0, 0, 0], ["Sc", "2g", 0, 0, 0.3618], ["Sc", "2h", "1/3", "2/3", 0.1727], ["N", "2i", "2/3", "1/3", 0.2719], ["S", "1d", "1/3", "2/3", 0.5]], "relaxed_in": "r²SCAN", "starting_structure": "a calculated one from the Open Quantum Materials Database"}, "values": {"sites": {"Zn": {"Vzz_1e21_V_per_m2": -10.1, "asymmetry": 0.0, "isotope": "67Zn", "quadrupole_coupling_size_MHz": 29.9, "highest_NQR_line_MHz": 8.97}, "Sc1": {"Vzz_1e21_V_per_m2": 0.14, "asymmetry": 0.0, "Vzz_axis": "along c", "isotope": "45Sc", "quadrupole_coupling_size_MHz": 0.752, "highest_NQR_line_MHz": 0.161}, "Sc2": {"Vzz_1e21_V_per_m2": 0.9, "asymmetry": 0.0, "Vzz_axis": "along c", "isotope": "45Sc", "quadrupole_coupling_size_MHz": 4.77, "highest_NQR_line_MHz": 1.02}, "N": {"Vzz_1e21_V_per_m2": 0.09, "asymmetry": 0.0, "isotope": "14N", "quadrupole_coupling_size_MHz": 0.045, "highest_NQR_line_MHz": 0.034}, "S": {"Vzz_1e21_V_per_m2": 3.42, "asymmetry": 0.0, "isotope": "33S", "quadrupole_coupling_size_MHz": 5.74, "highest_NQR_line_MHz": 2.87}}}, "ground_state": {"method": "r²SCAN", "program": "dft", "energy_above_hull_meV_per_atom": 107, "magnetic_order": "none"}, "notes_on_the_results": {"notes": ["At Zn, N and S, a coarser mesh of k-points may change the gradient by up to a quarter, or by 0.04 × 10²¹ V/m² where it is small."]}, "run_times": {"this_property": ["r²SCAN single point with electric field gradients (8 atoms, 4,375 k-points): 13 s on 16 vCPUs (AMD EPYC).", "r²SCAN single point with electric field gradients (8 atoms, 1,805 k-points): 48 s on 4 vCPUs (Intel Xeon).", "Together these used 6.7 vCPU-minutes."]}}